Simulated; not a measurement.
{"step": "EtCpH* → (EtCp)* + H*", "abbreviations": {"EtCpH": "1-ethylcyclopentadiene, C7H10", "EtCp": "ethylcyclopentadienyl, C7H9"}, "face": "RuAl(110)", "about": "Part of a network of reactions for the thermal atomic layer deposition of RuAl on itself. The slab was cut from the crystal at rev-vdW-DF2's lattice (a = 2.993 Å), and is 6.3 Å thick, with its lowest 50% of atoms held and Al and Ru outermost. In rev-vdW-DF2 its surface energy is 42% above that of the lowest face that was tried, (100), at chemical potentials midway between those of the film's equilibria with its two neighbouring solids. In rev-vdW-DF2's tests of this slab with Cl, CO and an adatom, a finer k-mesh than the energies' moved an energy of adsorption by up to 0.007 eV (0.4%), a wider cell (where the site was the same) by 0.01 eV (0.6%), and more held layers by 0.05 eV (2.7%), where the percentages are of those energies' mean size. The clean slab has no moment in rev-vdW-DF2, but r²SCAN+rVV10 has a magnetic state that is 1 meV an atom lower, which isn't used.", "method": "Plane-wave PAW DFT in our DFT code. rev-vdW-DF2 made the structures and vibrations, from starts that learned potentials proposed, and r²SCAN+rVV10, optB88-vdW and RPBE are single points on those structures. optB88-vdW is close kin to rev-vdW-DF2, so their agreement shows little, and RPBE has no dispersion, so it binds large fragments too weakly. A star marks what is adsorbed. Each fragment is alone in its cell on a clean face, where a film that grows is crowded and rough. Energies are electronic, with no zero-point energy unless they say so. The slab is Al32Ru32, with its lowest 32 atoms held, in a cell of 1.01 nm² by 25 Å, with a dipole correction. Its k-mesh is 2×2 shifted for structures and 3×3 for energies, which are extrapolated from a Gaussian smearing of 0.2 eV. Each energy had a search for lower electronic states. rev-vdW-DF2's also tested for a magnet, and the other methods have spin only where it found one. Wavenumbers are with the slab held still, so by the reduced mass the stretch of a bond to one of its atoms is too low, by up to about half where that atom is much the lighter. Reactants and products are each at their lowest found, and apart, from runs that aren't among those timed here. Free molecules and solids were relaxed in rev-vdW-DF2 too, in cells and meshes of their own, and each method has one cutoff for them and the slab. Atoms count as bonded within 1.22 times the sum of their covalent radii plus 0.1 Å, and hollows of different stacking aren't told apart.", "search": "The learned potential PET-MAD began 18 scans and 40 guesses with the bonds half made, and refined the lowest, which it also tried at 24 other places. Another learned potential climbed from 32 copies of the lowest tops. DFT tried 2 of the lowest paths, and a lower one may exist. Moves between sites and conformers are taken to be faster than the step. One calculator jumped between all these structures, which is the likely cause of any warning on its trajectory's energy.", "known_errors": ["Against 15 barriers of small molecules on Ru, Rh, Ir and NiAl, derived from measurements (three are those of functionals that match molecular beams, one of them RPBE), the mean absolute error was 0.41 eV (46% of the mean size) in rev-vdW-DF2, 0.50 (55%) in r²SCAN+rVV10, 0.35 (39%) in optB88-vdW and 0.16 (18%) in RPBE. On average rev-vdW-DF2 put the 7 from the gas 0.56 eV (77%) too low, the 5 splittings on the surface 0.29 eV (31%) too low and the 3 recombinations 0.28 eV (22%) too high. In rev-vdW-DF2, 29 differences between them of over 0.2 eV (0.87 on average) were 58% off, and 86% had the right sign. So rev-vdW-DF2 missed our pass mark (0.2 eV and 25%, with differences under 50% off and 85% right in sign). RPBE met it. Trends between faces are barely tested. No measured case had a halogen, a precursor or a large ligand, or was on Mo or a silicide.", "A random 162 steps were searched again on PET-MAD alone, about three times as hard and from another seed. In rev-vdW-DF2 its top was over 0.1 eV lower (about 14% of a typical barrier) in 24, and that much higher in 11. Only 10 of the lower ones were converged saddles that lead to the products, and those were at most 0.5 eV lower.", "As a test of the program alone, VASP made r²SCAN+rVV10 single points on the same structures for 1099 steps of smaller fragments without spin. Its barriers differed from our DFT code's by a mean 0.004 eV (0.6% of their mean size), and by at most 0.03."], "outcome": "The top is a saddle that was converged on DFT's forces, with a negative curvature along its mode. DFT relaxations from its two sides gave the structures before and after it. Those could stop at 0.05 eV/Å, so either may be a shelf and no true minimum.", "top_above_the_reactants_eV": {"rev-vdW-DF2": 0.46, "r²SCAN+rVV10": 0.26, "optB88-vdW": 0.58, "RPBE": 0.58, "range": "0.32 eV, 68% of their mean size (0.32 eV without RPBE)"}, "top_above_the_free_molecule_eV": {"rev-vdW-DF2": -1.72, "r²SCAN+rVV10": -2.12, "optB88-vdW": -1.47, "RPBE": 0.07, "range": "2.19 eV, 163% of their mean size (0.65 eV without RPBE)", "signs": "differ, but only by RPBE's"}, "reaction_energy_eV": {"rev-vdW-DF2": -0.39, "r²SCAN+rVV10": -0.6, "optB88-vdW": -0.29, "RPBE": -0.32, "range": "0.31 eV, 78% of their mean size (0.31 eV without RPBE)", "signs": "agree"}, "rates": {"about": "By transition-state theory, at kT/h over the highest in free energy of the top and the two sides, with no tunnelling, diffusion or count of equivalent paths. Where two fragments meet, a constant is per site, and is to be multiplied by both coverages. The adsorbate's atoms vibrate harmonically on a rigid slab, with imaginary modes and those under 50 cm⁻¹ raised to that, which understates the entropy of what is loosely bound.", "°C": [200, 300, 400], "forward": {"rev-vdW-DF2_zero_point_change_to_the_top_eV": -0.14, "rev-vdW-DF2_prefactor_over_the_top_at_300_°C_per_s": "2.7e+12", "log10_rate_constant_per_s": {"rev-vdW-DF2": [9.0, 9.7, 10.1], "r²SCAN+rVV10": [11.1, 11.4, 11.6], "optB88-vdW": [7.7, 8.6, 9.2], "RPBE": [7.7, 8.6, 9.2], "range": [3.4, 2.8, 2.4], "range_without_RPBE": [3.4, 2.8, 2.4]}}, "backward": {"rev-vdW-DF2_zero_point_change_to_the_top_eV": 0.0, "rev-vdW-DF2_prefactor_over_the_top_at_300_°C_per_s": "3.3e+12", "log10_rate_constant_per_s": {"rev-vdW-DF2": [3.5, 5.1, 6.2], "r²SCAN+rVV10": [3.4, 5.0, 6.1], "optB88-vdW": [3.2, 4.8, 6.0], "RPBE": [2.9, 4.6, 5.8], "range": [0.6, 0.5, 0.4], "range_without_RPBE": [0.3, 0.3, 0.2]}}, "from_the_gas": {"about": "Of an ideal gas that is trapped at every collision, and then either leaves or takes this step, on 15 sites a nm².", "collisions_per_site_and_s_at_10_Pa": [8300.0, 7600.0, 7000.0], "log10_chance_per_collision": {"rev-vdW-DF2": [0.0, 0.0, 0.0], "r²SCAN+rVV10": [0.0, 0.0, 0.0], "optB88-vdW": [0.0, 0.0, 0.0], "RPBE": [-6.0, -6.0, -6.0], "range": [6.0, 6.0, 6.0], "range_without_RPBE": [0.0, 0.0, 0.0]}}}, "in_rev-vdW-DF2": {"apart": {"EtCpH*": "C to 1 Ru (×4)", "(EtCp)*": "C to 1 Ru (×3); C to 1 Al and 1 Ru (×2)", "H*": "H to 2 Ru"}, "along_the_path": {"before": {"eV_against_the_top_on_the_structures_mesh": -0.07, "parting_C15–H17_Å": 1.21, "bonded": "H to 1 Ru (×2); C to 1 Al and 1 Ru (×2); C to 1 Ru (×3)"}, "top": {"eV_against_the_top_on_the_structures_mesh": 0.0, "parting_C15–H17_Å": 1.47, "bonded": "H to 1 Ru (×2); C to 1 Al and 1 Ru (×3); C to 1 Ru (×2)"}, "after": {"eV_against_the_top_on_the_structures_mesh": -0.9, "parting_C15–H17_Å": 2.61, "bonded": "C to 1 Ru (×3); C to 1 Al and 1 Ru (×2); H to 2 Ru"}}, "at_the_top": {"bonds_to_the_slab_Å": {"H4–Ru(s)": [2.0], "C8–Ru(s)": [2.3], "C8–Al(s)": [2.53], "C9–Ru(s)": [2.28], "C9–Al(s)": [2.46], "C11–Ru(s)": [2.1], "C13–Ru(s)": [2.3], "C13–Al(s)": [2.55], "C15–Ru(s)": [2.22], "H17–Ru(s)": [1.69]}, "own_bonds_Å": {"C1–C5": 1.52, "C5–C8": 1.52, "C8–C9": 1.52, "C9–C11": 1.45, "C11–C13": 1.44, "C8–C15": 1.47, "C13–C15": 1.51}, "bader_charge_e": -0.8, "bader_charges_e": {"C1": -0.0, "C5": 0.06, "C8": -0.19, "C9": -0.27, "C11": -0.1, "C13": -0.24, "C15": -0.08}, "work_function_eV": {"clean": 4.91, "with_it": 3.81}, "d_band_centre_of_the_bonded_atoms_when_clean_eV": -0.83, "largest_move_of_a_slab_atom_Å": 0.25, "wavenumbers_cm-1": "706i 90 107 144 161 203 241 287 330 385 404 427 491 580 622 673 730 757 765 800 855 900 915 946 987 1003 1023 1047 1089 1149 1160 1223 1236 1258 1285 1301 1316 1337 1388 1411 1431 1811 2521 2867 2947 2951 2970 3015 3028 3035 3093", "structure_Å": "C1 0.00 0.00 2.83; H2 0.90 0.63 2.76; H3 0.15 -0.72 3.64; H4 -0.09 -0.66 1.91; C5 -1.28 0.80 3.03; H6 -2.15 0.12 3.01; H7 -1.24 1.22 4.06; C8 -1.54 1.97 2.09; C9 -0.50 3.07 2.02; H10 0.54 2.86 2.29; C11 -1.11 4.35 2.32; H12 -0.62 5.20 2.78; C13 -2.52 4.15 2.11; H14 -3.26 4.89 2.43; C15 -2.82 2.67 2.24; H16 -3.44 2.37 3.10; H17 -3.93 2.15 1.43; Ru(s) 0.58 -0.61 0.02; Al(s) -0.27 1.83 -0.09; Ru(s) -2.84 1.81 0.19; Ru(s) -1.21 4.27 0.22; Al(s) -3.79 4.32 -0.10"}}, "notes": ["No barrier was sought between the gas and its adsorbed state."], "run_times": ["a search for a fragment's poses with the learned potential PET-MAD (81 atoms): 776 s on 16 vCPUs (Intel Xeon).", "a search for a step's saddles with the learned potential PET-MAD (81 atoms): 933 s on 16 vCPUs (Intel Xeon).", "rev-vdW-DF2 search for a saddle and its ends in our DFT code, with the learned potential PET-MAD choosing the steps (81 atoms): 776 s on 16 vCPUs (Intel Xeon).", "rev-vdW-DF2 relaxation of a slab in our DFT code (64 atoms): 22 s on 16 vCPUs (AMD EPYC).", "rev-vdW-DF2 single point on a slab in our DFT code, with a search for lower electronic states, 3 runs (64 to 81 atoms): 15 to 615 s each on 16 vCPUs (AMD EPYC, Intel Xeon).", "r²SCAN+rVV10 single point on a slab in our DFT code, with a search for lower electronic states, 2 runs (64 to 81 atoms): 202 to 213 s each on 16 vCPUs (Intel Xeon).", "optB88-vdW single point on a slab in our DFT code, with a search for lower electronic states, 2 runs (64 to 81 atoms): 29 to 72 s each on 16 vCPUs (AMD EPYC, Intel Xeon).", "RPBE single point on a slab in our DFT code, with a search for lower electronic states, 2 runs (64 to 81 atoms): 24 to 49 s each on 16 vCPUs (AMD EPYC, Intel Xeon).", "searches for saddles and their ends with a learned potential, and not DFT (81 atoms): 26 s on one shared H100.", "rev-vdW-DF2 force constants of an adsorbate by finite differences in our DFT code, 3 runs (81 atoms): 413 to 710 s each on 16 vCPUs (Intel Xeon)."]}